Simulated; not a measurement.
{"formula": "BaScAu2Sb2", "space_group": "P-3m1", "property": "Bader charges", "method": {"name": "r²SCAN+rVV10, with Bader's analysis of the density", "program": "our DFT code", "known_error": "In our tests on over 100 crystals, our DFT code's and VASP's mean charges of an element differed by 0.01 e in the median, and by about 0.3 e at most, in perchlorates, where our DFT code's match a calculation with all the electrons."}, "notes": ["A Bader charge is not an oxidation state: in a salt it's usually smaller, and in an alloy it also counts how the atoms share the space.", "Our own script averages the atoms' charges, and gives any maximum of the density on a bond between two like atoms of a non-metal or metalloid to those atoms.", "Electrons between the atoms, as in an electride, count as an atom's unless the density has a maximum there.", "The values leave out spin–orbit coupling."], "structure": {"cell": {"a": 4.63, "c": 8.331}, "sites": [["Ba", "1a", 0, 0, 0], ["Sc", "1b", 0, 0, 0.5], ["Au", "2d", "1/3", "2/3", 0.3385], ["Sb", "2d", "1/3", "2/3", 0.7301]], "relaxed_in": "r²SCAN+rVV10", "starting_structure": "a calculated one from the Alexandria database"}, "values": {"mean_charges_e": {"Ba": 1.28, "Sc": 1.6, "Au": -1.01, "Sb": -0.43}, "mean_basin_volumes_Å3": {"Ba": 28.2, "Sc": 12.1, "Au": 26.9, "Sb": 30.3}}, "ground_state": {"method": "r²SCAN+rVV10", "program": "our DFT code", "energy_above_hull_meV_per_atom": 92, "magnetic_order": "none"}, "run_times": {"this_property": ["Our DFT code, r²SCAN+rVV10 single point with Bader charges (6 atoms, 648 k-points): 39 s on 4 vCPUs (Intel Xeon)."]}}